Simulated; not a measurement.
{"formula": "LaTa7O19", "space_group": "P-6c2", "property": "Raman spectrum", "method": {"name": "harmonic modes at Γ, from force constants, Born charges and Raman tensors by perturbation theory in r²SCAN, with Placzek's formula for a powder's areas at 532 nm and 300 K, off resonance", "program": "The DFT code, with our own scripts for the modes, their symmetries and their areas", "known_error": "In our tests on 40 insulators, half of 110 measured Raman lines were met within 1.4%, and nine in ten within 7%; the line of largest area was the one that is measured strongest in 8 of 10 crystals (whose spectra we took from memory), and no efficiency was set against a measured one."}, "notes": ["Strongest means of largest area. Widths aren't calculated, and a narrow line may stand taller.", "Only a few kinds of bond are examined in naming a mode's motion, so it may also stretch others.", "Polar modes are given at their transverse frequencies, with only the Raman area that is scattered within about 15 cm⁻¹ of those. Their longitudinal and oblique waves scatter at other frequencies, and are left out of the lines, the total and the shares.", "Stability away from Γ wasn't calculated.", "The values leave out spin–orbit coupling.", "The remaining notes are on the crystal's structure and ground state.", "In a wide-gap oxide of Ti, V, Nb, Ta, Mo or W, the gap in r²SCAN is typically 0 to 15% below the measured edge of absorption, by our tests.", "With spin–orbit coupling a gap in r²SCAN is usually too narrow, so it needn't be nearer the real one than the gap without."], "caution": "Some of these results are doubtful; see the notes after them.", "values": {"lines_allowed_by_symmetry": 66, "strongest_line_cm-1": 95, "strongest_line_percent_of_area": 18, "strongest_line_efficiency_1e-9_per_cm_per_sr": 230, "total_efficiency_1e-9_per_cm_per_sr": 1300, "lines": [{"frequency_cm-1": 42, "symmetry": "E″", "area_percent_of_strongest": null, "kinetic_energy_and_motion": "Ta 84%"}, {"frequency_cm-1": 49, "symmetry": "E′", "area_percent_of_strongest": null, "kinetic_energy_and_motion": "Ta 87%"}, {"frequency_cm-1": 56, "symmetry": "E″", "area_percent_of_strongest": 2, "kinetic_energy_and_motion": "Ta 94%"}, {"frequency_cm-1": 83, "symmetry": "E″", "area_percent_of_strongest": 4, "kinetic_energy_and_motion": "Ta 65%, La 30%"}, {"frequency_cm-1": 95, "symmetry": "E″", "area_percent_of_strongest": 100, "kinetic_energy_and_motion": "Ta 79%, La 17%"}, {"frequency_cm-1": 95, "symmetry": "E′", "area_percent_of_strongest": 2, "kinetic_energy_and_motion": "Ta 53%, La 40%"}, {"frequency_cm-1": 135, "symmetry": "E″", "area_percent_of_strongest": 4, "kinetic_energy_and_motion": "Ta 85%"}, {"frequency_cm-1": 151, "symmetry": "E′", "area_percent_of_strongest": 87, "kinetic_energy_and_motion": "O 50%, Ta 47%"}, {"frequency_cm-1": 154, "symmetry": "A1′", "area_percent_of_strongest": 3, "kinetic_energy_and_motion": "Ta 74%, O 26%"}, {"frequency_cm-1": 155, "symmetry": "E′", "area_percent_of_strongest": 20, "kinetic_energy_and_motion": "Ta 45%, O 30%, La 25%"}, {"frequency_cm-1": 159, "symmetry": "E′", "area_percent_of_strongest": 33, "kinetic_energy_and_motion": "Ta 62%, O 34%"}, {"frequency_cm-1": 161, "symmetry": "E″", "area_percent_of_strongest": "<1", "kinetic_energy_and_motion": "Ta 61%, O 35%"}, {"frequency_cm-1": 163, "symmetry": "E″", "area_percent_of_strongest": "<1", "kinetic_energy_and_motion": "Ta 58%, O 38%"}, {"frequency_cm-1": 169, "symmetry": "A1′", "area_percent_of_strongest": 15, "kinetic_energy_and_motion": "Ta 77%, O 23%"}, {"frequency_cm-1": 177, "symmetry": "E′", "area_percent_of_strongest": 1, "kinetic_energy_and_motion": "O 69%, Ta 31%"}, {"frequency_cm-1": 189, "symmetry": "E″", "area_percent_of_strongest": 9, "kinetic_energy_and_motion": "Ta 43%, O 33%, La 24%"}, {"frequency_cm-1": 190, "symmetry": "E′", "area_percent_of_strongest": 9, "kinetic_energy_and_motion": "O 56%, Ta 30%"}, {"frequency_cm-1": 198, "symmetry": "A1′", "area_percent_of_strongest": "<1", "kinetic_energy_and_motion": "O 97%"}, {"frequency_cm-1": 206, "symmetry": "E′", "area_percent_of_strongest": "<1", "kinetic_energy_and_motion": "O 73%, Ta 27%"}, {"frequency_cm-1": 221, "symmetry": "E′", "area_percent_of_strongest": "<1", "kinetic_energy_and_motion": "O 58%, Ta 42%"}, {"frequency_cm-1": 223, "symmetry": "E″", "area_percent_of_strongest": "<1", "kinetic_energy_and_motion": "O 84%"}, {"frequency_cm-1": 227, "symmetry": "A1′", "area_percent_of_strongest": 17, "kinetic_energy_and_motion": "Ta 73%, O 27%"}, {"frequency_cm-1": 244, "symmetry": "A1′", "area_percent_of_strongest": 21, "kinetic_energy_and_motion": "O 83%, Ta 17%"}, {"frequency_cm-1": 245, "symmetry": "E″", "area_percent_of_strongest": "<1", "kinetic_energy_and_motion": "O 90%"}, {"frequency_cm-1": 259, "symmetry": "E′", "area_percent_of_strongest": 1, "kinetic_energy_and_motion": "Ta 49%, O 46%"}, {"frequency_cm-1": 267, "symmetry": "E′", "area_percent_of_strongest": "<1", "kinetic_energy_and_motion": "O 55%, Ta 45%"}, {"frequency_cm-1": 276, "symmetry": "E″", "area_percent_of_strongest": "<1", "kinetic_energy_and_motion": "O 76%, Ta 23%"}, {"frequency_cm-1": 285, "symmetry": "E″", "area_percent_of_strongest": "<1", "kinetic_energy_and_motion": "O 61%, Ta 39%"}, {"frequency_cm-1": 298, "symmetry": "E′", "area_percent_of_strongest": 2, "kinetic_energy_and_motion": "O 82%, Ta 18%"}, {"frequency_cm-1": 306, "symmetry": "E″", "area_percent_of_strongest": 6, "kinetic_energy_and_motion": "O 82%, Ta 18%"}, {"frequency_cm-1": 312, "symmetry": "E′", "area_percent_of_strongest": 39, "kinetic_energy_and_motion": "O 88%"}, {"frequency_cm-1": 321, "symmetry": "A1′", "area_percent_of_strongest": 9, "kinetic_energy_and_motion": "O 82%, Ta 18%"}, {"frequency_cm-1": 324, "symmetry": "E′", "area_percent_of_strongest": 1, "kinetic_energy_and_motion": "O 81%, Ta 19%"}, {"frequency_cm-1": 342, "symmetry": "E″", "area_percent_of_strongest": 1, "kinetic_energy_and_motion": "O 84%, Ta 16%"}, {"frequency_cm-1": 346, "symmetry": "E′", "area_percent_of_strongest": 5, "kinetic_energy_and_motion": "O 94%"}, {"frequency_cm-1": 352, "symmetry": "E′", "area_percent_of_strongest": "<1", "kinetic_energy_and_motion": "O 75%, Ta 25%"}, {"frequency_cm-1": 355, "symmetry": "E′", "area_percent_of_strongest": "<1", "kinetic_energy_and_motion": "O 90%"}, {"frequency_cm-1": 356, "symmetry": "A1′", "area_percent_of_strongest": 8, "kinetic_energy_and_motion": "O 94%"}, {"frequency_cm-1": 389, "symmetry": "E″", "area_percent_of_strongest": 26, "kinetic_energy_and_motion": "O 96%"}, {"frequency_cm-1": 399, "symmetry": "E′", "area_percent_of_strongest": "<1", "kinetic_energy_and_motion": "O 94%"}, {"frequency_cm-1": 404, "symmetry": "E″", "area_percent_of_strongest": 1, "kinetic_energy_and_motion": "O 96%"}, {"frequency_cm-1": 412, "symmetry": "E′", "area_percent_of_strongest": "<1", "kinetic_energy_and_motion": "O 94%"}, {"frequency_cm-1": 418, "symmetry": "A1′", "area_percent_of_strongest": 1, "kinetic_energy_and_motion": "O 97%"}, {"frequency_cm-1": 441, "symmetry": "A1′", "area_percent_of_strongest": 2, "kinetic_energy_and_motion": "O 83%, Ta 17%"}, {"frequency_cm-1": 462, "symmetry": "E″", "area_percent_of_strongest": "<1", "kinetic_energy_and_motion": "O 98%; stretches Ta–O"}, {"frequency_cm-1": 474, "symmetry": "A1′", "area_percent_of_strongest": 3, "kinetic_energy_and_motion": "O 94%"}, {"frequency_cm-1": 476, "symmetry": "E″", "area_percent_of_strongest": 1, "kinetic_energy_and_motion": "O 98%; stretches Ta–O"}, {"frequency_cm-1": 488, "symmetry": "E′", "area_percent_of_strongest": "<1", "kinetic_energy_and_motion": "O 99%; stretches Ta–O"}, {"frequency_cm-1": 490, "symmetry": "E′", "area_percent_of_strongest": 1, "kinetic_energy_and_motion": "O 98%; stretches Ta–O"}, {"frequency_cm-1": 530, "symmetry": "E″", "area_percent_of_strongest": 38, "kinetic_energy_and_motion": "O 99%; stretches Ta–O"}, {"frequency_cm-1": 566, "symmetry": "E′", "area_percent_of_strongest": 6, "kinetic_energy_and_motion": "O 99%; stretches Ta–O"}, {"frequency_cm-1": 569, "symmetry": "E″", "area_percent_of_strongest": 12, "kinetic_energy_and_motion": "O 99%; stretches Ta–O"}, {"frequency_cm-1": 576, "symmetry": "A1′", "area_percent_of_strongest": 5, "kinetic_energy_and_motion": "O 97%"}, {"frequency_cm-1": 610, "symmetry": "E′", "area_percent_of_strongest": 10, "kinetic_energy_and_motion": "O 99%; stretches Ta–O"}, {"frequency_cm-1": 626, "symmetry": "A1′", "area_percent_of_strongest": 3, "kinetic_energy_and_motion": "O 100%; stretches Ta–O"}, {"frequency_cm-1": 643, "symmetry": "E″", "area_percent_of_strongest": 3, "kinetic_energy_and_motion": "O 99%; stretches Ta–O"}, {"frequency_cm-1": 643, "symmetry": "E″", "area_percent_of_strongest": "<1", "kinetic_energy_and_motion": "O 99%; stretches Ta–O"}, {"frequency_cm-1": 662, "symmetry": "E′", "area_percent_of_strongest": 1, "kinetic_energy_and_motion": "O 99%; stretches Ta–O"}, {"frequency_cm-1": 668, "symmetry": "E′", "area_percent_of_strongest": 24, "kinetic_energy_and_motion": "O 99%; stretches Ta–O"}, {"frequency_cm-1": 695, "symmetry": "E″", "area_percent_of_strongest": "<1", "kinetic_energy_and_motion": "O 99%; stretches Ta–O"}, {"frequency_cm-1": 700, "symmetry": "E″", "area_percent_of_strongest": 1, "kinetic_energy_and_motion": "O 99%; stretches Ta–O"}, {"frequency_cm-1": 854, "symmetry": "A1′", "area_percent_of_strongest": 3, "kinetic_energy_and_motion": "O 99%; stretches Ta–O"}, {"frequency_cm-1": 871, "symmetry": "E′", "area_percent_of_strongest": 2, "kinetic_energy_and_motion": "O 100%; stretches Ta–O"}, {"frequency_cm-1": 873, "symmetry": "E′", "area_percent_of_strongest": 10, "kinetic_energy_and_motion": "O 100%; stretches Ta–O"}, {"frequency_cm-1": 915, "symmetry": "E″", "area_percent_of_strongest": "<1", "kinetic_energy_and_motion": "O 100%; stretches Ta–O"}, {"frequency_cm-1": 917, "symmetry": "E″", "area_percent_of_strongest": 2, "kinetic_energy_and_motion": "O 100%; stretches Ta–O"}], "optical_modes_by_where_symmetry_allows_them": {"Raman": "13A1′ + 26E″", "infrared": "13A2″", "Raman and infrared": "27E′", "neither Raman nor infrared": "12A1″ + 15A2′"}, "mean_electronic_permittivity": 5.12}, "structure": {"cell": {"a": 6.243, "c": 20.029}, "sites": [["La", "2a", 0, 0, 0], ["Ta", "2c", "1/3", "2/3", 0], ["Ta", "12l", 0.0265, 0.3351, 0.1563], ["O", "4g", 0, 0, 0.1327], ["O", "4h", "1/3", "2/3", 0.1681], ["O", "6k", 0.0425, 0.2905, 0.25], ["O", "12l", 0.0977, 0.3888, 0.0575], ["O", "12l", 0.4206, 0.0877, 0.6538]], "relaxed_in": "r²SCAN", "starting_structure": "a calculated one from the Materials Project"}, "ground_state": {"method": "r²SCAN", "program": "dft", "energy_above_hull_meV_per_atom": 0, "magnetic_order": "none"}, "notes_on_the_results": {"notes": ["Its lines under 50 cm⁻¹ aren't counted among the strongest, in the shares or in the efficiencies. They lie close to the laser's own line, and their areas go nearly as the inverse square of an unsure frequency. As calculated, and in percent of the strongest line above 50 cm⁻¹, those areas are 1 at 42 and 1 at 49 cm⁻¹.", "The line at 151 cm⁻¹ is 87% as strong as the strongest, so a small error could make them change places.", "The remaining notes are on the crystal's structure and ground state.", "The ground state's band edges weren't searched for again with spin–orbit coupling, so its gap with that may be too wide."]}, "run_times": {"this_property": ["r²SCAN DFPT Γ-point phonons, permittivity and Born charges with their ground state (54 atoms, 32 k-points, further k-points of its own for the field's response): 11 s on one H100 GPU.", "r²SCAN DFPT Raman tensors and χ⁽²⁾ with their ground state (54 atoms, 9 k-points, further k-points of its own for the field's response): 10 min on 16 vCPUs (AMD EPYC).", "Together these used 2.8 vCPU-hours and 11 s of an H100."]}}